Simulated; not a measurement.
{"formula": "Sr3Fe3SbSi2O14", "space_group": "P321", "property": "lattice thermal conductivity", "of": {"temperature_K": 600}, "method": {"name": "the phonons' Boltzmann equation with three-phonon, four-phonon and isotope scattering but none by spins, and wave-like tunnelling between branches, on forces from r²SCAN+U", "program": "The DFT code, phono3py 4.13 and FourPhonon 1.3, with our own scripts for the force constants", "known_error": "In our tests near 300 K, some in PBEsol, crystals that were too anharmonic for this method or had imaginary modes came out at 0.3 to 4 times the measured value."}, "notes": ["The crystal is taken as perfectly ordered, and any mixing of its elements on one kind of site, as in a solid solution, would usually lower the conductivity, and greatly if their masses differ widely.", "An element's sites are numbered in the order in which the structure lists them.", "Wavevectors q are in the reciprocal axes of the conventional cell.", "The values leave out spin–orbit coupling.", "The remaining notes are on the crystal's structure and ground state.", "In our tests on oxides, the gap in r²SCAN with a U missed measured ones by 0.5 eV on average, and was about as often too wide as too narrow.", "r²SCAN+U can choose the wrong magnetic order, or give one to a crystal that really has none."], "caution": "Some of these results are doubtful; see the notes after them.", "structure": {"cell": {"a": 8.329, "c": 5.166}, "sites": [["Sr", "3e", 0.4324, 0, 0], ["Fe", "3f", 0.7515, 0, 0.5], ["Sb", "1a", 0, 0, 0], ["Si", "2d", "1/3", "2/3", 0.4628], ["O", "2d", "1/3", "2/3", 0.7726], ["O", "6g", 0.0888, 0.2201, 0.7731], ["O", "6g", 0.168, 0.6932, 0.3315]], "relaxed_in": "r²SCAN+U (U = 2.5 eV on Fe)", "starting_structure": "a calculated one from the Materials Cloud three-dimensional crystals database, as copied in the data set Massive Atomic Diversity"}, "values": {"conductivity_W_per_m_K": null}, "ground_state": {"method": "r²SCAN+U", "program": "dft", "energy_above_hull_meV_per_atom": 0, "magnetic_order": "ferrimagnetic", "kind_of_order_is_decided_in_this_method": false}, "notes_on_the_results": {"notes": ["The conductivity isn't settled, since at 600 K the calculated widths of its phonons are on average 10.3% of their frequencies, and we trust this perturbation theory only up to 8%. Without four-phonon scattering, whose calculated rates are unsure once they are so high, the mean width would be 6.5%. The fitted force constants give no imaginary phonon.", "The solution itself came to 1.06 W/(m K), as a mean over directions. That and the figures below may be far off, and count as no values. In our tests, crystals that were too anharmonic mostly came out at 0.4 to 0.9 times their measured conductivities, but CuI at 4 times. The force constants were fitted to the forces in 62 randomly displaced supercells, with Born charges found by perturbation theory with PBEsol+U, on the crystal as relaxed in that, with a U of 3.5 eV on Fe.", "By direction, the solution came to 0.98 W/(m K) in the plane of a and b, and 1.22 along c.", "The forces are those of the ferrimagnetic state that was calculated, at 0 K. Its spins then have less symmetry than the crystal, so the fit averages the force constants over their domains, and misses the harmonic forces by 0.4%. Heat that the spins carry is left out, and so is their scattering of phonons. That scattering would lower the lattice's part, above all where the spins are disordered. In our test at 300 K, MnF₂, MnO and MnTe, and NiO and Fe₂O₃ with a U, came out at 0.7 to 1.4 times their measured conductivities, but Cr₂O₃ at 3.4 times.", "The heat capacity is 2.79 MJ/(m³ K). In displacements as large as classical thermal motion's, the cubic forces are 22% of the harmonic ones. The strongest bonds set that figure, which says little of a loosely held atom. Over all the modes, most of which carry little heat, the phonons' widths are on average 10.3% of their frequencies, and would be 6.5% without four-phonon scattering. Four-phonon collisions make 34% of the scattering of those that carry the heat.", "Half of the heat is carried by phonons below 101 cm⁻¹, and nine tenths below 555, in a spectrum that reaches 1013 and whose widest gap runs from 769 to 851. Half is carried by free paths of over 0.56 nm, in modes that hold 4.6% of the heat capacity. Half is carried by phonons that are faster than 1.7 km/s, and half by those that live longer than 0.39 ps. These medians follow whichever modes still carry the heat, so more scattering can raise them.", "By frequency, in steps of 100 cm⁻¹ from zero, the shares of the heat are 50, 18, 13, 5, 3, 4 and 5%, with 3% above 700. By branch, counted from the lowest at each wavevector, the first 6 carry 13, 18, 5, 7, 2 and 2%, and the other 63 together 53%.", "These are the 8 modes with the largest shares of the heat on this mesh of 225 wavevectors, each with its number of equivalent wavevectors, its frequency, speed and lifetime, and their joint share: branch 2 at q = (1/5, 0, 0), ×6, 27 cm⁻¹, 2.7 km/s, 2.9 ps, 4.8%; branch 1 at q = (0, 0, 1/9), ×2, 20 cm⁻¹, 3.2 km/s, 4.9 ps, 2.9%; branch 3 at q = (0, 0, 1/9), ×2, 46 cm⁻¹, 5.8 km/s, 1.3 ps, 2.7%; branch 1 at q = (1/5, 0, 0), ×6, 23 cm⁻¹, 2.4 km/s, 1.9 ps, 2.6%; branch 2 at q = (0, 0, 1/9), ×2, 23 cm⁻¹, 2.8 km/s, 4.4 ps, 2.1%; branch 2 at q = (0, 1/5, 1/9), ×6, 34 cm⁻¹, 2.5 km/s, 1.7 ps, 1.9%; branch 2 at q = (1/5, 0, 1/9), ×6, 35 cm⁻¹, 3.0 km/s, 1.1 ps, 1.8%; branch 4 at q = (0, 1/5, 1/9), ×6, 66 cm⁻¹, 4.7 km/s, 0.45 ps, 1.8%. The modes nearest Γ also stand for the longer waves that the mesh misses, so their shares, and those of the lowest frequencies, depend on the mesh. The four-phonon rates are sampled at random, so the lifetime and share of a mode that is scattered mostly that way can be far off.", "It would be 21% higher without four-phonon scattering, the same with one isotope of each element, and the same by relaxation times, which treat every collision as resisting the flow. Tunnelling between modes gives 71% of it, or 0.75 W/(m K), which is left out of the shares of the heat above. Our own correction for the longest sound waves, which phono3py's mesh samples poorly, gives 3% of the conductivity. In grains of 100 nm, whose walls scatter every phonon, it is 1.05 W/(m K), or 99% as much. Of the heat in those grains, tunnelling aside, half is carried below 102 cm⁻¹ and nine tenths below 558, and the lowest three branches carry 35%. With the bulk crystal's tunnelling, the conductivity within such a grain is 0.97 W/(m K) along a, 0.97 along b and 1.21 along c. Tunnelling isn't calculated again for the mean values without four-phonon scattering, with one isotope of each element and in grains, but is held at 0.75 W/(m K).", "By the fitted force constants, the lowest optical mode at Γ is 43 cm⁻¹, with 72% of its kinetic energy on O (55% on O3 and 17% on O2) and 23% on Sr; and the lowest mode of the waves that double the cell, at M, is 49 cm⁻¹, moving the atoms mostly along c, with 43% of its kinetic energy on O (39% on O2), 30% on Sb, 15% on Fe and 12% on Sr.", "At 600 K its phonons are strongly damped. Heat then also shifts their frequencies, which is left out, and can change the value by a third or more.", "A separate calculation of its harmonic spectrum, by frozen waves, found no imaginary mode at its own wavevectors.", "The remaining notes are on the crystal's structure and ground state.", "The magnetic order is undecided, since most of the net moment is that of Fe spins, alone or in chains or layers, on which the other spins' couplings largely cancel, and no order was obtained that differs only in that these alternate.", "A non-collinear magnetic order, of which none was calculated, is likely to be lower."]}, "run_times": {"this_property": ["Drawing of randomly displaced supercells: 2 s on 4 vCPUs (Intel Xeon).", "r²SCAN+U single point, 66 runs (spin-polarised): from 15 s (69 atoms, 4 k-points) to 81 s (115 atoms, 2×2×2 k-mesh) on 16 vCPUs (AMD EPYC), summing to 38 min.", "PBEsol+U single point (23 atoms, 36 k-points, spin-polarised): 26 s on 4 vCPUs (AMD EPYC).", "PBEsol+U single point (23 atoms, 120 k-points, spin-polarised): 27 s on 16 vCPUs (AMD EPYC).", "PBEsol+U relaxation (23 atoms, 36 k-points, spin-polarised, 7 steps): 22 s on 16 vCPUs (AMD EPYC).", "PBEsol+U single point with band energies, 3 runs (23 atoms, 120 k-points, spin-polarised): from 35 s (bands at 30 k-points) to 44 s (bands at 58 k-points) on 16 vCPUs (AMD EPYC), summing to 2.0 min.", "PBEsol+U DFPT permittivity and Born charges with their ground state (23 atoms, 48 k-points, 360-point k-mesh for the field's response in a reduced basis, spin-polarised): 10 min on 32 vCPUs (AMD EPYC).", "phono3py and FourPhonon, phonon Boltzmann transport with three-phonon scattering and randomly sampled four-phonon processes, after a fit of force constants to given forces (23 atoms, 225 three-phonon q-points): 2.6 min on 16 vCPUs (Intel Xeon).", "Together these used 17 vCPU-hours."]}}